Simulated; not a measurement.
{"formula": "Mn3C", "space_group": "Pnma", "property": "Raman spectrum", "method": {"name": "harmonic modes at Γ, from force constants by displacements in r²SCAN", "program": "The DFT code, with our own scripts for the modes and their symmetries", "known_error": "In our tests on 8 metals, half of 23 measured Raman lines were met within 2.1%, but three were 13 to 15% off."}, "notes": ["Only a few kinds of bond are examined in naming a mode's motion, so it may also stretch others.", "The lines' areas aren't calculated.", "Scattering by magnons is left out.", "The k-points can move a metal's low modes far: in our tests a denser mesh raised one by half in one metal, and made a large imaginary one real in another.", "The remaining notes are on the crystal's structure and ground state.", "A real form can lie above another if it is made at high pressure or temperature. DFT can also misrank two forms, as r²SCAN puts rutile above anatase, and hcp Co above bcc.", "r²SCAN can give a metal moments that are too large, or that the real one lacks, and can choose the wrong order."], "caution": "Some of these results are doubtful; see the notes after them.", "values": {"lines_allowed_by_symmetry": 24, "strongest_line_cm-1": null, "strongest_line_percent_of_area": null, "strongest_line_efficiency_1e-9_per_cm_per_sr": null, "total_efficiency_1e-9_per_cm_per_sr": null, "lines": [{"frequency_cm-1": 98, "symmetry": "B1g", "kinetic_energy_and_motion": "Mn 96%"}, {"frequency_cm-1": 125, "symmetry": "B1g", "kinetic_energy_and_motion": "Mn 92%"}, {"frequency_cm-1": 140, "symmetry": "Ag", "kinetic_energy_and_motion": "Mn 98%"}, {"frequency_cm-1": 152, "symmetry": "B2g", "kinetic_energy_and_motion": "Mn 91%"}, {"frequency_cm-1": 154, "symmetry": "Ag", "kinetic_energy_and_motion": "Mn 98%"}, {"frequency_cm-1": 166, "symmetry": "B3g", "kinetic_energy_and_motion": "Mn 95%"}, {"frequency_cm-1": 187, "symmetry": "B3g", "kinetic_energy_and_motion": "Mn 100%"}, {"frequency_cm-1": 208, "symmetry": "B1g", "kinetic_energy_and_motion": "Mn 96%"}, {"frequency_cm-1": 228, "symmetry": "B2g", "kinetic_energy_and_motion": "Mn 90%"}, {"frequency_cm-1": 228, "symmetry": "Ag", "kinetic_energy_and_motion": "Mn 94%"}, {"frequency_cm-1": 229, "symmetry": "B3g", "kinetic_energy_and_motion": "Mn 92%"}, {"frequency_cm-1": 241, "symmetry": "B2g", "kinetic_energy_and_motion": "Mn 98%"}, {"frequency_cm-1": 251, "symmetry": "Ag", "kinetic_energy_and_motion": "Mn 98%"}, {"frequency_cm-1": 256, "symmetry": "B1g", "kinetic_energy_and_motion": "Mn 99%"}, {"frequency_cm-1": 263, "symmetry": "B2g", "kinetic_energy_and_motion": "Mn 98%"}, {"frequency_cm-1": 268, "symmetry": "B3g", "kinetic_energy_and_motion": "Mn 82%, C 18%"}, {"frequency_cm-1": 294, "symmetry": "Ag", "kinetic_energy_and_motion": "Mn 95%"}, {"frequency_cm-1": 334, "symmetry": "B2g", "kinetic_energy_and_motion": "Mn 99%"}, {"frequency_cm-1": 377, "symmetry": "B1g", "kinetic_energy_and_motion": "C 83%, Mn 17%; stretches Mn–C"}, {"frequency_cm-1": 417, "symmetry": "B3g", "kinetic_energy_and_motion": "C 69%, Mn 31%; stretches Mn–C"}, {"frequency_cm-1": 462, "symmetry": "B2g", "kinetic_energy_and_motion": "C 81%, Mn 19%; stretches Mn–C"}, {"frequency_cm-1": 471, "symmetry": "Ag", "kinetic_energy_and_motion": "C 94%; stretches Mn–C"}, {"frequency_cm-1": 572, "symmetry": "B2g", "kinetic_energy_and_motion": "C 96%; stretches Mn–C"}, {"frequency_cm-1": 579, "symmetry": "Ag", "kinetic_energy_and_motion": "C 90%; stretches Mn–C"}], "optical_modes_by_where_symmetry_allows_them": {"Raman": "7Ag + 5B1g + 7B2g + 5B3g", "infrared": "6B1u + 4B2u + 6B3u", "neither Raman nor infrared": "5Au"}}, "structure": {"cell": {"a": 5.211, "b": 7.032, "c": 4.684}, "sites": [["Mn", "4c", 0.0439, 0.25, 0.1677], ["Mn", "8d", 0.1744, 0.0701, 0.6677], ["C", "4c", 0.3748, 0.25, 0.9337]], "relaxed_in": "r²SCAN", "starting_structure": "a calculated one from the Materials Project"}, "ground_state": {"method": "r²SCAN", "program": "dft", "energy_above_hull_meV_per_atom": 98, "magnetic_order": "ferrimagnetic", "kind_of_order_is_decided_in_this_method": false}, "notes_on_the_results": {"notes": ["In r²SCAN the crystal has no gap, so any laser would be in resonance.", "A separate calculation of its harmonic spectrum, by frozen waves, found no imaginary mode at its own wavevectors.", "The remaining notes are on the crystal's structure and ground state.", "Another structure of this formula, one built by analogy with a form of Fe₃C, in space group P6_322, lies 29 meV per atom below the crystal.", "The magnetic order is undecided, since the lowest states are too close to rank with confidence."]}, "run_times": {"this_property": ["r²SCAN finite-difference Γ-point phonons with their ground state (16 atoms, 490 k-points, spin-polarised): 22 min on 16 vCPUs (AMD EPYC)."]}}